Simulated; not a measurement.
{"formula": "Ba3PdIn3Sn2", "space_group": "P-62m", "property": "Bader charges", "method": {"name": "r²SCAN, with Bader's analysis of the density", "program": "our DFT code", "known_error": "In our tests on over 100 crystals, our DFT code's and VASP's mean charges of an element differed by 0.01 e in the median, and by about 0.3 e at most, in perchlorates, where our DFT code's match a calculation with all the electrons."}, "notes": ["A Bader charge is not an oxidation state: in a salt it's usually smaller, and in an alloy it also counts how the atoms share the space.", "Our own script averages the atoms' charges, and gives any maximum of the density on a bond between two like atoms of a non-metal or metalloid to those atoms.", "Electrons between the atoms, as in an electride, count as an atom's unless the density has a maximum there.", "The values leave out spin–orbit coupling."], "values": {"mean_charges_e": {"Ba": 1.18, "Pd": -0.92, "In": -0.15, "Sn": -1.09}, "mean_basin_volumes_Å3": {"Ba": 28.4, "Pd": 28.1, "In": 29.9, "Sn": 39.1}}, "structure": {"cell": {"a": 8, "c": 5.078}, "sites": [["Ba", "3f", 0.4028, 0, 0], ["Pd", "1a", 0, 0, 0], ["In", "3g", 0.7745, 0, 0.5], ["Sn", "2d", "1/3", "2/3", 0.5]], "relaxed_in": "r²SCAN", "starting_structure": "a calculated one from the Alexandria database"}, "ground_state": {"method": "r²SCAN", "program": "our DFT code", "energy_above_hull_meV_per_atom": 103, "magnetic_order": "none"}, "run_times": {"this_property": ["Our DFT code, r²SCAN single point with Bader charges (9 atoms, 360 k-points): 51 s on 4 vCPUs (Intel Xeon)."]}}